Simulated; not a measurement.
{"formula": "Y6BiS4", "space_group": "Cmcm", "property": "orbital make-up of the electronic states", "method": {"name": "r²SCAN, with Löwdin's projections of the states", "program": "our DFT code", "known_error": "In our tests on 61 crystals, our DFT code and VASP agreed within 0.05 eV on a centre and 1 point on a share nine times in ten, but another choice of orbitals often changes a share by 10 to 60% of itself, and typically moves a centre by 0.1 eV, or by 0.3 for an early metal's d and 0.7 for a metal's p."}, "notes": ["Our DFT code projects the states on free atoms' orbitals, made orthogonal by Löwdin's method, and our own script averages over energy, so counts and shares are approximate.", "A shell's centre is the mean energy of the middle 80% of its filled states, over all its element's atoms, and its marks are the means around their 10% and 90% points. Its count includes its share of the bonds, so a formally empty shell has one too.", "Energies are from the Fermi level, and states are counted down to −17 eV. A shell may have gaps between its marks, so its centre is a mean and needn't be a level. Weight in a distant band can pull a mark far out, and the centre too.", "Densities of states are of both spins, and are converged to about 5%, except beside narrow peaks and in dips. Those at the Fermi level are averaged over about 0.1 eV, so beside a steep edge they take in its tail.", "The rest of the states lies in shells that aren't named, such as most elements' outer s, or in no orbital, as between the atoms. Most metals' empty p shells aren't projected on, so their neighbours' counts and shares take in part of that weight.", "The d shell of Y is wide enough to take in part of the neighbours' states, so its weight in the filled states and at the Fermi level can be too high.", "These states are calculated without spin–orbit coupling, which would split Bi 6p."], "values": {"filled_shells": {"Y 4d": {"electrons_per_atom": 2.2, "centre_eV": null, "lower_mark_eV": null, "upper_mark_eV": -0.3}, "Bi 6s": {"electrons_per_atom": 1.6, "centre_eV": -11.57, "lower_mark_eV": -11.8, "upper_mark_eV": -10.9}, "Bi 6p": {"electrons_per_atom": 3.8, "centre_eV": -3.15, "lower_mark_eV": -4.2, "upper_mark_eV": -1.9}, "S 3p": {"electrons_per_atom": 4.6, "centre_eV": -5.46, "lower_mark_eV": -6.4, "upper_mark_eV": -4.6}}, "states_at_the_fermi_level_per_eV_per_atom": 0.64, "mean_states_per_eV_per_atom_in_ranges_from_the_fermi_level": {"−1.5 to 0 eV": 0.42, "−0.3 to 0 eV": 0.48, "0 to 0.3 eV": 0.56, "0 to 1.5 eV": 0.57}, "shares_at_the_fermi_level_percent": {"Y 4d": 84, "S 3p": 5, "Bi 6p": 1, "the rest": 9}, "states_at_the_fermi_level_per_eV_per_atom_of_its_element": {"Y 4d": 0.98, "Bi 6s": 0.011, "Bi 6p": 0.081, "S 3p": 0.096}}, "structure": {"cell": {"a": 4.015, "b": 12.906, "c": 20.088}, "sites": [["Y", "4a", 0, 0, 0], ["Y", "4c", 0, 0.152, 0.25], ["Y", "8f", 0, 0.2715, 0.587], ["Y", "8f", 0, 0.459, 0.1577], ["Bi", "4c", 0, 0.835, 0.25], ["S", "8f", 0, 0.0925, 0.1214], ["S", "8f", 0, 0.3609, 0.038]], "relaxed_in": "r²SCAN", "starting_structure": "a calculated one from the Alexandria database"}, "ground_state": {"method": "r²SCAN", "program": "our DFT code", "energy_above_hull_meV_per_atom": 11, "magnetic_order": "none"}, "notes_on_the_results": {"notes": ["Part of Y 4d lies far down, among the s bands, which pull its lower mark down to −9.8 eV, and can pull its centre too, which comes out at −3.11 eV, so neither is given as a value.", "Within 1.5 eV of the Fermi level the density of states, per eV and atom and averaged over about 0.1 eV, is highest (0.81) at the upper end of that range. Within 1.5 eV of the Fermi level it is lowest (0.21) at the lower end of that range."]}, "run_times": {"this_property": ["Our DFT code, r²SCAN single point with density of states (22 atoms, 243 k-points, 1,156-point k-mesh for the density of states): 2.2 min on 16 vCPUs (AMD EPYC)."]}}